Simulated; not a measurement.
{"formula": "BaPdSn6", "space_group": "P4/mmm", "property": "orbital make-up of the electronic states", "method": {"name": "r²SCAN, with Löwdin's projections of the states", "program": "our DFT code", "known_error": "In our tests on 61 crystals, our DFT code and VASP agreed within 0.05 eV on a centre and 1 point on a share nine times in ten, but another choice of orbitals often changes a share by 10 to 60% of itself, and typically moves a centre by 0.1 eV, or by 0.3 for an early metal's d and 0.7 for a metal's p."}, "notes": ["Our DFT code projects the states on free atoms' orbitals, made orthogonal by Löwdin's method, and our own script averages over energy, so counts and shares are approximate.", "A shell's centre is the mean energy of the middle 80% of its filled states, over all its element's atoms, and its marks are the means around their 10% and 90% points. Its count includes its share of the bonds, so a formally empty shell has one too.", "Energies are from the Fermi level, and states are counted down to −12 eV, or −17 for Ba 5p, Sn 5s and Sn 5p. A shell may have gaps between its marks, so its centre is a mean and needn't be a level. Weight in a distant band can pull a mark far out, and the centre too.", "Densities of states are of both spins, and are converged to about 5%, except beside narrow peaks and in dips. Those at the Fermi level are averaged over about 0.1 eV, so beside a steep edge they take in its tail.", "The rest of the states lies in shells that aren't named, such as most elements' outer s, or in no orbital, as between the atoms. Most metals' empty p shells aren't projected on, so their neighbours' counts and shares take in part of that weight.", "The empty d shell of Ba is projected on for the shares, and not for the counts.", "The d shell of Ba is wide enough to take in part of the neighbours' states, so its weight at the Fermi level can be too high.", "These states are calculated without spin–orbit coupling, which would split Ba 5p and Sn 5p.", "The remaining notes are on the crystal's structure and ground state.", "r²SCAN puts grey tin, the reference for Sn, about 0.1 eV per atom too far below white tin, the metal (against the real difference in Mehl et al., arXiv:2010.07168). So a metal's formation energy can be about 0.1 eV too high for each Sn atom, as our fit to measured intermetallics also finds, with a wide scatter. That changes its energy above the hull only where elemental Sn is a competing phase."], "values": {"filled_shells": {"Ba 5p": {"electrons_per_atom": 6.0, "centre_eV": -14.53, "lower_mark_eV": -14.6, "upper_mark_eV": -14.4}, "Pd 4d": {"electrons_per_atom": 9.3, "centre_eV": -3.47, "lower_mark_eV": -4.8, "upper_mark_eV": -2.1}, "Sn 5s": {"electrons_per_atom": 1.6, "centre_eV": -6.93, "lower_mark_eV": -9.9, "upper_mark_eV": -1.5}, "Sn 5p": {"electrons_per_atom": 2.6, "centre_eV": -3.18, "lower_mark_eV": -7.9, "upper_mark_eV": -0.7}}, "states_at_the_fermi_level_per_eV_per_atom": 0.54, "mean_states_per_eV_per_atom_in_ranges_from_the_fermi_level": {"−1.5 to 0 eV": 0.47, "−0.3 to 0 eV": 0.54, "0 to 0.3 eV": 0.46, "0 to 1.5 eV": 0.48}, "shares_at_the_fermi_level_percent": {"Sn 5p": 55, "Sn 5s": 21, "Ba 5d": 13, "Pd 4d": 6, "the rest": 5}, "states_at_the_fermi_level_per_eV_per_atom_of_its_element": {"Ba 5d": 0.55, "Pd 4d": 0.28, "Sn 5s": 0.15, "Sn 5p": 0.39}}, "structure": {"cell": {"a": 4.811, "c": 10.072}, "sites": [["Ba", "1a", 0, 0, 0], ["Pd", "1b", 0, 0, 0.5], ["Sn", "2h", 0.5, 0.5, 0.1551], ["Sn", "4i", 0, 0.5, 0.3439]], "relaxed_in": "r²SCAN", "starting_structure": "a calculated one from the Alexandria database"}, "ground_state": {"method": "r²SCAN", "program": "our DFT code", "energy_above_hull_meV_per_atom": 135, "magnetic_order": "none"}, "notes_on_the_results": {"notes": ["Within 1.5 eV of the Fermi level the density of states, per eV and atom and averaged over about 0.1 eV, is highest (0.76) at the upper end of that range. Within 1.5 eV of the Fermi level it is lowest (0.28) at +0.55 eV."]}, "run_times": {"this_property": ["Our DFT code, r²SCAN single point with density of states, 2 runs (8 atoms, 256 k-points, 1,372-point k-mesh for the density of states): 10 to 30 s each on 16 vCPUs.", "Of these, the runs added for the analysis of the shells (methods run: r²SCAN) used 8.0 vCPU-minutes.", "Of these, the runs added for the analysis of the Fermi level (methods run: r²SCAN) used 2.7 vCPU-minutes.", "A calculation may also rest on runs that weren't added for it."]}}